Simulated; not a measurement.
{"formula": "BaZn3(CO3)4", "space_group": "R32", "property": "Pockels effect", "method": {"name": "r²SCAN perturbation theory for χ⁽²⁾, the Raman tensors, the Born charges and the vibrations at Γ, in a clamped cell at 0 K and at low optical frequency", "program": "The DFT code, with our own scripts for combining those by Veithen, Gonze and Ghosez's formula", "known_error": "In our tests of χ⁽²⁾, from which the electrons' part follows, on 17 crystals with gaps over 1.5 eV in r²SCAN, a main entry was typically 15% from the one measured with infrared light and at worst 3 times it, in NaNO₂, and small entries were far rougher."}, "notes": ["The electrons' response keeps r²SCAN's own gap, which is about 4.7 eV on its k-mesh, though a mesh can miss the band edges. The electrons' part of r doesn't rest on the vibrations, and is given for its own best directions.", "r²SCAN can make the gap of an oxide of Zn far too narrow and the electrons' response too large, as in our tests it made ZnO's d₃₃ three times what Zu et al. (arXiv:2304.14532) measured.", "The remaining notes are on the crystal's structure and ground state.", "The gap in r²SCAN is typically 20 to 30% too narrow, by our tests."], "structure": {"cell": {"a": 9.662, "c": 8.147}, "sites": [["Ba", "3a", 0, 0, 0], ["Zn", "9d", 0.5454, 0, 0], ["C", "3b", 0, 0, 0.5], ["C", "9e", 0.4519, 0, 0.5], ["O", "9e", 0.5874, 0, 0.5], ["O", "9e", 0.8661, 0, 0.5], ["O", "18f", 0.0093, 0.2131, 0.1995]], "relaxed_in": "r²SCAN", "starting_structure": "a calculated one from the Alexandria database"}, "values": {"largest_r_pm_per_V": null, "largest_n3r_pm_per_V": null, "largest_n3r_over_the_permittivity_along_the_field_pm_per_V": null, "largest_electrons_part_pm_per_V": 0.58, "refractive_indices_for_light_polarised": {"across c": 1.809, "along c": 1.621}}, "ground_state": {"method": "r²SCAN", "program": "dft", "energy_above_hull_meV_per_atom": 55, "magnetic_order": "none"}, "notes_on_the_results": {"notes": ["No r is given. A vibration at Γ is imaginary, at 34i cm⁻¹, so in r²SCAN the crystal would distort, unless zero-point motion or heat holds it. The ions' response is given only at a minimum. That vibration's kinetic energy is 41% Ba, 41% O and 14% Zn. Moving the atoms along the vibration at 34i cm⁻¹ would lower the space group to R3."]}, "run_times": {"this_property": ["r²SCAN DFPT Raman tensors and χ⁽²⁾ with their ground state (20 atoms, 3×3×3 k-mesh, further k-points of its own for the field's response): 80 s on 16 vCPUs (Intel Xeon).", "r²SCAN DFPT Γ-point phonons, permittivity and Born charges with their ground state (20 atoms, 54 k-points, further k-points of its own for the field's response): 81 s on 16 vCPUs (Intel Xeon).", "Together these used 43 vCPU-minutes."]}}